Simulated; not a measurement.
{"material": "amorphous Ti₅₆Ta₁₈Si₁₄Zr₁₂", "nominal_atomic_percent": {"Si": 14.0, "Ta": 18.0, "Ti": 56.0, "Zr": 12.0}, "how_its_cells_were_made": "The learned potential PET-MAD-S 1.6 cooled 6 melts of about 100 atoms (starting temperature 2300 to 2700 K) at 26 to 30 K/ps, with its pressure corrected to DFT's, to 45% of their starting temperature, and then to 300 K in a few ps. VASP, in r²SCAN at one k-point, without spin, then relaxed each glass's atoms and volume at 0 K. So fast a quench leaves more disorder than a real glass has, and the composition may really crystallise or unmix.", "cell": "Number 6 of 6. One cell's values scatter about the glass's.", "atoms_in_the_cell": {"Si": 14, "Ta": 18, "Ti": 56, "Zr": 12}, "structure": {"method": "A learned potential's quench, relaxed in r²SCAN by VASP.", "cubic_cell_side_angstrom": 12.074, "positions_angstrom": {"Si": [[7.06, 11.72, 3.45], [10.33, 6.82, 9.96], [10.12, 0.04, 9.08], [11.8, 10.52, 2.98], [10.74, 5.82, 1.0], [7.14, 4.8, 1.77], [8.2, 8.28, 4.37], [10.06, 8.43, 12.03], [3.62, 9.6, 4.29], [4.62, 6.62, 8.05], [11.3, 2.21, 3.62], [4.63, 1.72, 1.05], [5.82, 9.62, 8.13], [0.38, 1.08, 0.49]], "Ta": [[3.33, 7.26, 11.94], [3.79, 7.53, 2.54], [3.13, 4.36, 8.76], [7.68, 0.94, 9.68], [8.68, 7.04, 2.14], [8.88, 0.86, 6.95], [7.5, 8.99, 0.25], [0.76, 8.19, 7.04], [4.49, 11.63, 2.78], [11.77, 5.78, 6.11], [2.87, 1.26, 8.61], [4.92, 0.59, 10.64], [4.48, 7.39, 5.32], [3.77, 2.8, 6.41], [0.38, 5.87, 8.88], [1.9, 4.94, 11.29], [0.15, 0.91, 7.49], [1.59, 7.42, 4.36]], "Ti": [[11.11, 6.21, 3.53], [8.29, 8.31, 9.68], [2.17, 9.85, 2.03], [3.56, 9.08, 6.96], [1.63, 10.62, 7.9], [9.69, 5.15, 8.06], [2.48, 5.86, 6.71], [11.0, 4.42, 10.82], [0.92, 2.63, 10.38], [0.94, 4.16, 4.0], [1.28, 1.79, 5.28], [6.15, 9.24, 2.82], [8.59, 10.68, 5.3], [6.75, 2.18, 2.43], [10.57, 3.13, 5.89], [6.64, 3.7, 4.23], [11.01, 0.0, 4.88], [8.17, 10.56, 8.13], [10.52, 2.64, 8.67], [3.58, 2.83, 11.03], [4.91, 5.35, 10.57], [10.93, 8.68, 4.72], [11.53, 9.11, 9.7], [1.94, 9.54, 11.34], [0.85, 3.49, 7.57], [1.22, 10.38, 5.08], [6.98, 5.6, 8.72], [5.57, 0.03, 7.91], [6.45, 3.1, 11.68], [3.79, 10.45, 9.57], [6.54, 10.6, 10.35], [0.43, 7.21, 11.43], [2.08, 2.91, 1.38], [10.15, 0.64, 1.97], [1.41, 5.79, 1.87], [9.48, 4.16, 3.07], [11.62, 3.37, 1.37], [5.89, 7.04, 0.79], [8.37, 3.57, 9.8], [11.96, 8.15, 1.93], [4.65, 9.85, 0.34], [5.9, 10.27, 5.49], [8.75, 1.6, 4.3], [2.7, 12.02, 0.33], [5.46, 4.94, 6.3], [10.05, 7.69, 7.38], [9.27, 10.75, 11.09], [8.92, 3.16, 0.84], [3.53, 5.18, 4.17], [2.55, 7.5, 9.33], [11.81, 10.57, 0.43], [7.84, 3.38, 6.89], [6.19, 6.35, 3.63], [1.24, 0.51, 2.87], [5.43, 8.04, 10.15], [6.2, 1.24, 5.43]], "Zr": [[7.08, 12.04, 0.71], [3.5, 12.02, 5.79], [10.11, 1.48, 11.36], [5.6, 2.84, 8.74], [3.85, 2.29, 3.67], [7.07, 7.75, 6.79], [9.24, 10.0, 2.33], [4.41, 4.59, 1.41], [0.58, 11.9, 10.11], [10.86, 10.36, 7.17], [8.76, 5.71, 5.32], [8.27, 5.9, 11.5]]}}, "density": {"method": "The volume that VASP's r²SCAN gave after the learned potential's quench.", "known_error": "Against 31 measured amorphous metals it was 3% high on average, and its root-mean-square error in a change was 9%.", "g_per_cm3": 7.01}, "resistivity": {"method": "Calculated by the Kubo–Greenwood formula, in r²SCAN without spin, by our plane-wave PAW DFT code, at 500 eV on a shifted 3×3×3 mesh. The formula's delta function is broadened to a half-width of 0.1 eV at 1/e of its height. The conductivity is averaged over the axes. The structure is VASP's relaxed one, with no thermal motion, so the temperature enters only by the Fermi function. Spin–orbit coupling, localisation beyond the cell, and a real sample's impurities, voids and surfaces are left out.", "known_error": "It narrowly missed our bar on 93 measured amorphous metals with under 40% of Mn, Fe and Co. It was about 10% low on average, and the root-mean-square error of the logarithm was 26% (32% among films), against 53% for one constant. By a split made afterwards, the 71 that are based on transition metals give 21% against 28%, with 83% of clearly different pairs in the right order, where our bar is 85%. All ten that measure over 300 µΩ cm came out at 0.4 to 0.7 of that. Only one of the 93 held nitrogen, and none was a boride or phosphide of an early transition metal.", "cautions": ["Some of these results are doubtful; see the notes after them."], "at_300_k_microohm_cm": 180.0, "at_other_broadenings_microohm_cm": {"0.05 eV": 183.0, "0.2 eV": 175.0, "0.4 eV": 166.0}, "notes_on_the_results": {"cautions": ["In this cell, Bragg reflections are stronger than in most of our glasses, and such partial order can lower the resistivity.", "In this cell, the program found no broadening at which the conductivity is level at 300 K.", "Among the checked alloys that were calculated at 100 to 200 µΩ cm, one constant did as well as this method (22%), so a small difference from another such alloy may not be real."]}}, "density_of_states": {"method": "Our sums over the same levels, in r²SCAN without spin, by our plane-wave PAW DFT code, each broadened by exp(−x²/s²) with s = 0.15 eV, and counting both spins.", "known_error": "It wasn't checked against measurements. A measured Sommerfeld coefficient is larger than the bare one, by the electrons' coupling to vibrations and spins.", "at_the_fermi_level_per_ev_and_atom": 1.0}, "run_times": ["r²SCAN ground state and Kubo–Greenwood sums in our DFT code (100 atoms): 290 s on 16 vCPUs (AMD EPYC)."]}